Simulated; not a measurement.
{"formula": "Gd3CoAl3Si2", "space_group": "P-62m", "property": "relaxed structure and formation energy", "method": {"name": "r²SCAN", "program": "dft", "known_error": "On magnetic metals in our tests, it missed measured formation enthalpies by 0.08 eV per atom and volumes by 2% on average. Its competing phases and elements may have used any of our builds. Put on one zero, their energies agreed within 0.13 meV per atom in nine of ten, but about one magnetic run in fifty ended in another state."}, "notes": ["A learned potential took the relaxation's first steps, and DFT finished it. No distortion of lower symmetry was looked for, except any that an order of spins or orbitals brings, so the crystal may be unstable against one.", "The hull is built from a list of measured and predicted phases of these elements, in the same method. Most of those were relaxed by a learned potential and then loosely by DFT, which in a few left the potential's cell as it was.", "In our tests the cohesive energies of 22 transition metals missed by 0.4 eV per atom on average, and a compound carries its elements' errors in proportion.", "The states at the Fermi level are averaged over about 0.1 eV.", "Our list of phases has no other structure of this formula, so none was compared.", "r²SCAN puts the magnetic metals Cr, Fe and Co too low in energy beside many of their compounds, so one that has been made can seem unstable, most of all where that element is among its competing phases. In our tests, the formation energies of CoSb, Co₂P, Zr₂Co, HfCo₂, FeGe, FeSi and Cr₃Si lay about 0.1 to 0.2 eV per atom above measured ones, but those of Pt's alloys with Cr or Fe (CrPt₃, FePt, FePt₃ and Fe₃Pt) lay about as far below.", "r²SCAN can give a metal moments that are too large, or that the real one lacks, and can choose the wrong order."], "values": {"formation_energy_eV_per_atom": -0.671, "energy_above_hull_meV_per_atom": 16, "cohesive_energy_eV_per_atom": 4.77, "band_gap_eV": 0.0, "states_at_fermi_level_per_eV_per_atom": 0.29, "unenhanced_sommerfeld_coefficient_mJ_per_K2_per_mol_of_atoms": 0.68, "density_g_per_cm3": 6.42, "volume_Å3_per_atom": 19.19, "magnetic_order": "antiferromagnetic", "kind_of_order_is_decided_in_this_method": true, "net_moment_μB_per_formula_unit": 0.0, "dimensions_of_bonding": 3, "is_polar": false, "nearest_neighbours_Å": {"Co–Al": 2.63, "Al–Si": 2.73, "Gd–Co": 2.79}, "neighbours": {"Gd": "1 Co at 2.79 Å, 4 Si at 2.97 Å, 6 Al (4 at 3.21 and 2 at 3.28 Å) and 4 Gd at 3.63 Å", "Co": "6 Al at 2.63 Å and 3 Gd at 2.79 Å", "Al": "2 Co at 2.63 Å, 2 Si at 2.73 Å, 2 Al at 2.74 Å and 6 Gd (4 at 3.21 and 2 at 3.28 Å)", "Si": "3 Al at 2.73 Å and 6 Gd at 2.97 Å"}, "shortest_distances_of_other_pairs_Å": {"Si–Si": 3.98}, "lowest_mixture_of_other_formulas": [{"formula": "GdSi", "space_group": "Cmcm", "share_of_atoms": 0.444, "formation_energy_eV_per_atom": -0.85, "structure_is_by_analogy": true}, {"formula": "GdAl2", "space_group": "Fd-3m", "share_of_atoms": 0.333, "formation_energy_eV_per_atom": -0.568, "structure_is_from": "the Materials Project"}, {"formula": "CoAl", "space_group": "Pm-3m", "share_of_atoms": 0.222, "formation_energy_eV_per_atom": -0.537, "structure_is_from": "the Materials Project"}], "energy_above_that_mixture_meV_per_atom": 16}, "structure": {"cell": {"a": 6.893, "c": 4.198}, "sites": [["Gd", "3f", 0.4046, 0, 0], ["Co", "1a", 0, 0, 0], ["Al", "3g", 0.7702, 0, 0.5], ["Si", "2d", "1/3", "2/3", 0.5]], "relaxed_in": "r²SCAN", "before_relaxation": {"source": "a calculated one from the Open Quantum Materials Database", "space_group": "P-62m", "cell": {"a": 6.903, "c": 4.188}, "sites": [["Gd", "3f", 0.4053, 0, 0], ["Co", "1a", 0, 0, 0], ["Al", "3g", 0.7704, 0, 0.5], ["Si", "2d", "1/3", "2/3", 0.5]]}}, "notes_on_the_results": {"notes": ["The formation energy is relative to ferromagnetic hcp Gd, ferromagnetic fcc Co (lower in r²SCAN than its usual form), fcc Al and diamond Si.", "The GdSi in the mixture lies 12 meV per atom below a measured form, which is in space group Pnma (COD 9007791).", "The relaxed crystal is itself among the listed phases, one from OQMD.", "It has no gap, as the valence and conduction bands overlap, by at least 0.69 eV."]}, "run_times": {"relaxation_and_ground_state": ["The learned potential PET-OMat, first guess at the structure, which DFT may not use (9 atoms): 12 s on 4 vCPUs (AMD EPYC).", "r²SCAN single point, 16 runs (spin-polarised): from 10 s (9 atoms, 96 k-points) to 2.1 min (18 atoms, 384 k-points) on 4 vCPUs, summing to 10 min.", "r²SCAN relaxation, 2 runs (9 atoms, 324 k-points, spin-polarised): 23 s (5 steps) and 39 s (4 steps) on 4 vCPUs.", "r²SCAN relaxation (18 atoms, 128 k-points, spin-polarised, 4 steps): 46 s on 16 vCPUs (Intel Xeon).", "r²SCAN single point with band energies (18 atoms, 384 k-points, bands at 123 k-points, spin-polarised): 1.8 min on 16 vCPUs (Intel Xeon).", "r²SCAN single point with band energies (18 atoms, 384 k-points, bands at 30 k-points, spin-polarised): 93 s on 4 vCPUs (AMD EPYC 9R45).", "Together these used 93 vCPU-minutes."]}}